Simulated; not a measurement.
{"material": "amorphous SiO₂/largely crystalline HfO₂ with an oxide layer of 50% Mo and 50% Ta", "family": "dipole layers between amorphous silica and largely crystalline hafnia", "design": {"dopant": "Mo", "codopant": "Ta", "share": 50}, "added_cations_1e14_per_cm2": {"Mo": 3.63, "Ta": 3.63}, "method": "Learned potentials made this structure. NEP89 quenched the two films, and PET-MAD relaxed them, and then, with every mass set to 25 u, melted the middle of the stack at 5000 K, held it at 3200 K for 4.5 ps, cooled it to 1400 K in 9 ps and then to 100 K, and relaxed it. r²SCAN at 500 eV (PAW, Γ point, dipole correction) then relaxed it for up to 12 steps, towards 0.12 eV/Å. Atoms tagged 0 stayed where the potentials put them, and those tagged 2 moved as one body. The undoped stacks' and crystalline oxides' values were calculated beforehand in the DFT code, with the same PAW files. A threshold shift is the vacuum step of a blank, which is the same stack with a layer of HfO₂, less this stack's.", "check_against_measurements": "This method missed its check: for six elements, differences between mean shifts were 0.32 V off, where 0.25 was allowed and predicting no change gives 0.44. That supports a large change's direction, and not its size. The other quantities are unchecked. No measured shift was compared for Mo.", "limits": "There is no silicon channel, gate metal or fixed charge, and the layer was put at the interface by hand. The potentials have no explicit long-range electrostatics. PET-MAD's energies favour large dipoles more than r²SCAN's do, so it probably exaggerates differences between layers. The slab's free faces can set its gap. The melt's height is fixed by an assumed volume for each oxide, which the added thickness mostly repeats.", "note": "This is one small glass. Its step scatters from glass to glass by 0.6 to 1.2 V, depending on the layer, so only the mean of many is a prediction. A state's shares are as the DFT code divides it among the atoms, and another division would give other shares.", "zero_of_the_shifts": "The blank only adds HfO₂ to HfO₂, which should shift nothing, yet its vacuum step lies 0.26 ± 0.05 V from that of the stack with no layer, for an unknown cause. So the zero of these shifts is unsure by about that much, and those from the blank were mostly more negative than the measured ones.", "threshold_shift_of_all_cells_V": {"mean": -0.344, "standard_error": 0.074, "cells": 125, "mean_from_the_stack_with_no_layer": -0.078}, "r2SCAN": {"vacuum_step_hafnia_less_silica_eV": 0.037, "slab_gap_eV": 1.839, "highest_filled_state_shares": {"O": 0.96, "Si": 0.0, "Hf": 0.04, "Mo": 0.0, "Ta": 0.0}, "lowest_empty_state_shares": {"O": 0.42, "Si": 0.02, "Hf": 0.0, "Mo": 0.56, "Ta": 0.0}, "threshold_shift_V": -0.953, "largest_force_left_eV_per_angstrom": 0.106, "dopants": {"Mo": {"effective_coordination_number": 3.51, "oxygen_bond_angstrom": 1.754, "share_of_its_oxygens_on_Si": 0.31, "share_of_its_oxygens_on_Hf": 0.19}, "Ta": {"effective_coordination_number": 5.12, "oxygen_bond_angstrom": 1.941, "share_of_its_oxygens_on_Si": 0.17, "share_of_its_oxygens_on_Hf": 0.56}}, "Si_O_Si_bridges": 44, "oxygens_on_one_Si": 8, "O_O_bonds": 0}, "structure_from_the_learned_potentials": {"cell_angstrom": [10.5, 10.5, 31.0], "elements": "O O O O O O O O O O Si O O Si O Si O Si Si Si O O Si O Si Si O O O O O O O O O Si Si Si Si O O O O Si Si Si Si O O O O O O Si O Si Si Si O Si Si O O O Si O O O O O O O O O Hf O O Hf O O O O Hf Hf O Hf Hf O O O O O O O Hf Hf Hf O O O Hf O O O O Hf O O O O O Hf Hf O O O O Hf O O O Hf Hf O O Hf Hf O O O Hf O Hf O O Hf Hf O Hf O Hf O O O O Mo O Mo O Ta O O O O O O O Mo Mo Ta O O O O O O O Ta Ta O O O O O", "tags": "111111010110011001101100110001111110100000001100101011010100010101000000212212122222111121121111122112211112221212222211212122112222211111212211111111111111111111111111111111", "positions_angstrom": [[1.17, 7.682, 19.983], [7.202, 6.787, 12.917], [9.679, 10.305, 11.202], [1.542, 0.484, 10.19], [9.947, 4.354, 11.361], [10.369, 3.567, 13.983], [4.453, 9.65, 7.151], [6.652, 6.679, 18.146], [8.537, 1.467, 6.703], [9.14, 6.739, 11.286], [3.25, 4.363, 11.499], [7.376, 3.233, 5.39], [0.946, 4.693, 7.392], [5.841, 0.083, 12.591], [5.525, 0.25, 11.005], [6.876, 3.673, 9.313], [5.668, 2.308, 6.915], [4.277, 0.792, 15.152], [1.811, 2.047, 10.612], [7.638, 4.477, 6.431], [7.565, 4.702, 10.375], [6.979, 2.117, 9.808], [7.037, 1.801, 6.175], [3.736, 7.984, 9.21], [0.469, 3.75, 12.497], [0.056, 10.345, 9.864], [4.227, 7.091, 6.804], [0.634, 2.072, 6.983], [2.06, 8.692, 7.285], [8.94, 8.727, 13.138], [4.58, 4.532, 12.461], [3.52, 5.484, 10.302], [6.661, 4.112, 14.299], [0.828, 2.291, 11.872], [9.084, 5.118, 15.686], [10.15, 5.696, 7.415], [8.97, 7.149, 12.838], [1.544, 3.213, 7.721], [5.978, 0.838, 9.562], [6.539, 0.26, 5.798], [0.088, 8.867, 9.117], [5.784, 6.479, 8.78], [7.687, 3.846, 7.929], [4.573, 2.698, 8.041], [6.366, 7.969, 11.969], [4.532, 6.692, 9.834], [0.469, 8.68, 7.535], [9.09, 5.178, 6.29], [5.282, 7.051, 11.243], [5.279, 3.87, 8.955], [4.906, 0.846, 13.616], [10.352, 9.984, 6.759], [3.23, 2.785, 11.061], [8.441, 9.799, 12.042], [9.738, 0.863, 8.89], [9.745, 3.651, 15.535], [5.798, 6.813, 7.173], [9.092, 5.356, 10.434], [4.536, 1.378, 8.997], [9.944, 0.983, 7.289], [3.575, 8.362, 7.621], [7.455, 0.403, 12.702], [6.461, 5.6, 6.344], [5.634, 8.99, 12.952], [6.073, 9.755, 7.014], [9.998, 6.536, 13.841], [9.519, 5.755, 8.909], [6.605, 8.215, 6.862], [3.15, 3.108, 7.38], [6.627, 10.364, 8.43], [1.504, 2.949, 9.309], [10.481, 7.232, 7.018], [4.66, 1.424, 23.793], [6.451, 9.345, 17.726], [1.158, 8.145, 25.182], [1.156, 9.399, 23.599], [8.209, 0.062, 20.039], [6.407, 5.56, 24.082], [1.29, 5.802, 15.947], [1.16, 6.673, 23.795], [6.406, 4.186, 25.552], [8.154, 9.401, 23.6], [9.908, 5.562, 24.082], [4.66, 2.893, 25.184], [6.439, 5.294, 21.96], [1.152, 3.887, 21.483], [9.854, 1.346, 20.423], [0.752, 0.443, 16.948], [8.157, 6.676, 23.792], [6.419, 0.093, 21.951], [2.663, 0.906, 14.981], [1.161, 4.147, 23.602], [0.604, 8.572, 15.748], [9.967, 0.062, 21.98], [2.958, 6.59, 20.138], [1.241, 9.126, 21.505], [6.536, 1.37, 20.197], [2.91, 1.746, 25.61], [2.907, 4.186, 25.561], [2.635, 3.516, 18.086], [8.179, 3.949, 21.5], [9.903, 1.747, 25.61], [2.91, 6.997, 25.61], [0.974, 5.061, 19.804], [9.933, 2.787, 21.857], [6.428, 6.499, 20.162], [10.226, 6.285, 17.891], [6.407, 9.437, 25.558], [8.158, 1.429, 23.784], [4.658, 6.675, 23.791], [2.955, 2.866, 21.312], [9.905, 0.311, 24.083], [9.928, 6.557, 20.196], [6.406, 6.994, 25.609], [9.908, 6.997, 25.608], [4.664, 9.4, 23.597], [4.655, 4.148, 23.601], [2.907, 0.311, 24.082], [2.81, 5.31, 21.882], [9.861, 8.038, 21.665], [1.157, 1.424, 23.799], [4.603, 9.284, 21.439], [4.659, 8.145, 25.182], [8.22, 7.842, 19.76], [2.908, 9.438, 25.551], [8.158, 2.895, 25.178], [4.721, 3.939, 21.47], [6.786, 1.583, 17.954], [8.158, 4.153, 23.596], [6.412, 1.744, 25.607], [8.157, 8.145, 25.183], [9.906, 4.188, 25.554], [6.41, 0.308, 24.082], [0.308, 3.494, 16.735], [8.161, 5.353, 20.065], [4.402, 9.548, 18.078], [8.131, 9.16, 21.474], [9.977, 5.334, 21.906], [1.158, 2.896, 25.187], [2.423, 8.784, 17.766], [2.909, 5.558, 24.087], [9.903, 9.438, 25.555], [2.981, 7.996, 21.696], [0.756, 10.275, 19.727], [8.448, 2.6, 15.759], [5.825, 5.36, 13.539], [3.173, 0.681, 18.375], [1.265, 10.086, 14.716], [5.121, 2.098, 15.762], [2.96, 2.232, 19.334], [1.047, 2.352, 19.903], [4.71, 5.388, 20.077], [7.445, 8.807, 11.11], [4.434, 8.008, 19.602], [8.283, 2.565, 19.964], [4.548, 10.039, 16.1], [5.105, 10.427, 19.806], [0.838, 9.588, 17.986], [6.74, 2.625, 16.558], [7.765, 8.103, 17.79], [2.717, 6.132, 18.179], [4.983, 6.168, 14.726], [10.427, 0.442, 14.149], [6.354, 8.046, 21.506], [4.835, 2.619, 19.742], [6.474, 4.14, 17.19], [8.412, 7.673, 16.07], [10.129, 6.749, 15.836], [1.33, 5.005, 17.694], [6.432, 2.788, 21.685], [1.873, 4.637, 12.328], [2.879, 10.474, 21.891], [1.873, 9.258, 13.374], [9.671, 8.927, 18.002]]}, "structure_after_r2SCAN": {"cell_angstrom": [10.5, 10.5, 31.0], "elements": "O O O O O O O O O O Si O O Si O Si O Si Si Si O O Si O Si Si O O O O O O O O O Si Si Si Si O O O O Si Si Si Si O O O O O O Si O Si Si Si O Si Si O O O Si O O O O O O O O O Hf O O Hf O O O O Hf Hf O Hf Hf O O O O O O O Hf Hf Hf O O O Hf O O O O Hf O O O O O Hf Hf O O O O Hf O O O Hf Hf O O Hf Hf O O O Hf O Hf O O Hf Hf O Hf O Hf O O O O Mo O Mo O Ta O O O O O O O Mo Mo Ta O O O O O O O Ta Ta O O O O O", "tags": "111111010110011001101100110001111110100000001100101011010100010101000000212212122222111121121111122112211112221212222211212122112222211111212211111111111111111111111111111111", "positions_angstrom": [[1.517, 7.823, 19.627], [7.242, 6.803, 12.921], [9.745, 10.311, 11.198], [1.588, 0.484, 10.125], [9.992, 4.354, 11.302], [10.459, 3.592, 13.905], [4.453, 9.65, 7.151], [6.972, 6.849, 17.797], [8.537, 1.467, 6.703], [9.102, 6.742, 11.233], [3.311, 4.359, 11.466], [7.376, 3.233, 5.39], [0.946, 4.693, 7.392], [5.916, 0.107, 12.54], [5.561, 0.18, 10.958], [6.876, 3.673, 9.313], [5.668, 2.308, 6.915], [4.368, 0.977, 14.964], [1.866, 2.037, 10.589], [7.638, 4.477, 6.431], [7.57, 4.686, 10.377], [6.974, 2.117, 9.8], [7.037, 1.801, 6.175], [3.736, 7.984, 9.21], [0.53, 3.766, 12.429], [0.092, 10.352, 9.851], [4.227, 7.091, 6.804], [0.634, 2.072, 6.983], [2.06, 8.692, 7.285], [8.992, 8.72, 13.105], [4.648, 4.537, 12.411], [3.561, 5.494, 10.284], [6.795, 4.081, 14.166], [0.878, 2.292, 11.829], [9.268, 5.232, 15.563], [10.15, 5.696, 7.415], [9.035, 7.146, 12.794], [1.544, 3.213, 7.721], [5.978, 0.838, 9.562], [6.539, 0.26, 5.798], [0.088, 8.867, 9.117], [5.784, 6.479, 8.78], [7.687, 3.846, 7.929], [4.573, 2.698, 8.041], [6.418, 7.992, 11.977], [4.551, 6.716, 9.848], [0.469, 8.68, 7.535], [9.09, 5.178, 6.29], [5.332, 7.082, 11.238], [5.279, 3.87, 8.955], [5.007, 1.016, 13.442], [10.352, 9.984, 6.759], [3.288, 2.783, 11.012], [8.502, 9.802, 12.024], [9.738, 0.863, 8.89], [9.876, 3.744, 15.452], [5.798, 6.813, 7.173], [9.092, 5.349, 10.423], [4.536, 1.378, 8.997], [9.944, 0.983, 7.289], [3.575, 8.362, 7.621], [7.523, 0.429, 12.642], [6.461, 5.6, 6.344], [5.706, 9.029, 12.963], [6.073, 9.755, 7.014], [10.181, 6.516, 13.64], [9.519, 5.755, 8.909], [6.605, 8.215, 6.862], [3.15, 3.108, 7.38], [6.627, 10.364, 8.43], [1.504, 2.949, 9.309], [10.481, 7.232, 7.018], [5.003, 1.565, 23.445], [6.751, 9.502, 17.347], [1.501, 8.286, 24.835], [1.498, 9.54, 23.252], [8.536, 0.184, 19.679], [6.75, 5.701, 23.734], [1.556, 5.798, 15.627], [1.503, 6.814, 23.447], [6.749, 4.327, 25.205], [8.497, 9.542, 23.252], [10.25, 5.703, 23.735], [5.003, 3.034, 24.836], [6.78, 5.43, 21.603], [1.479, 4.009, 21.162], [10.166, 1.486, 20.086], [1.001, 0.481, 16.638], [8.5, 6.817, 23.444], [6.763, 0.223, 21.606], [2.762, 1.044, 14.745], [1.504, 4.288, 23.255], [0.899, 8.603, 15.358], [10.284, 0.197, 21.632], [3.292, 6.701, 19.802], [1.586, 9.249, 21.18], [6.854, 1.492, 19.894], [3.252, 1.887, 25.262], [3.25, 4.328, 25.213], [2.969, 3.563, 17.738], [8.503, 4.085, 21.154], [10.246, 1.888, 25.262], [3.252, 7.138, 25.262], [1.321, 5.183, 19.475], [10.249, 2.92, 21.514], [6.766, 6.628, 19.828], [10.583, 6.376, 17.602], [6.75, 9.578, 25.21], [8.501, 1.57, 23.436], [5.001, 6.816, 23.443], [3.28, 2.989, 21.001], [10.248, 0.452, 23.735], [10.261, 6.699, 19.861], [6.749, 7.136, 25.262], [10.25, 7.138, 25.261], [5.007, 9.541, 23.25], [4.998, 4.289, 23.254], [3.25, 0.452, 23.735], [3.144, 5.436, 21.53], [10.2, 8.171, 21.317], [1.5, 1.565, 23.452], [4.937, 9.401, 21.107], [5.002, 8.286, 24.834], [8.539, 7.98, 19.433], [3.251, 9.579, 25.204], [8.501, 3.036, 24.831], [5.049, 4.072, 21.133], [6.945, 1.674, 17.682], [8.501, 4.294, 23.249], [6.755, 1.885, 25.259], [8.5, 8.286, 24.836], [10.249, 4.33, 25.206], [6.753, 0.449, 23.734], [0.475, 3.566, 16.614], [8.504, 5.491, 19.714], [4.714, 9.648, 17.778], [8.469, 9.299, 21.135], [10.322, 5.47, 21.553], [1.501, 3.038, 24.839], [2.745, 8.845, 17.399], [3.252, 5.7, 23.739], [10.246, 9.579, 25.207], [3.32, 8.113, 21.357], [1.076, 10.404, 19.433], [8.576, 2.709, 15.628], [5.902, 5.347, 13.495], [3.4, 0.718, 18.134], [1.388, 10.2, 14.431], [5.164, 2.292, 15.594], [3.277, 2.318, 19.043], [1.374, 2.483, 19.592], [5.048, 5.518, 19.735], [7.493, 8.814, 11.098], [4.752, 8.124, 19.26], [8.589, 2.694, 19.624], [4.732, 10.187, 15.817], [5.43, 10.545, 19.476], [1.201, 9.678, 17.731], [6.84, 2.769, 16.34], [8.075, 8.277, 17.474], [3.062, 6.203, 17.83], [5.09, 6.05, 14.759], [10.464, 0.489, 13.987], [6.686, 8.177, 21.159], [5.139, 2.733, 19.437], [6.605, 4.261, 17.036], [8.72, 7.809, 15.768], [10.427, 6.817, 15.64], [1.683, 5.054, 17.403], [6.758, 2.927, 21.361], [1.93, 4.639, 12.263], [3.214, 10.609, 21.517], [1.975, 9.534, 12.988], [10.073, 8.936, 17.702]]}, "run_times": ["melt and quench of 2 cells with the learned potential PET-MAD, 64 runs (174 atoms): 3,138 to 5,772 s each on 4 vCPUs (AMD EPYC, Intel Xeon).", "r²SCAN relaxation, 128 runs (174 atoms): 139 to 947 s each on 16 vCPUs (AMD EPYC, Intel Xeon).", "HSE06 single point, 4 runs (174 atoms): 534 to 1,585 s each on 16 vCPUs (AMD EPYC, Intel Xeon)."]}